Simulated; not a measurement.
{"formula": "Nb4C2SbS", "space_group": "P-6m2", "property": "orbital make-up of the electronic states", "method": {"name": "r²SCAN, with Löwdin's projections of the states", "program": "our DFT code", "known_error": "In our tests on 61 crystals, our DFT code and VASP agreed within 0.05 eV on a centre and 1 point on a share nine times in ten, but another choice of orbitals often changes a share by 10 to 60% of itself, and typically moves a centre by 0.1 eV, or by 0.3 for an early metal's d and 0.7 for a metal's p."}, "notes": ["Our DFT code projects the states on free atoms' orbitals, made orthogonal by Löwdin's method, and our own script averages over energy, so counts and shares are approximate.", "A shell's centre is the mean energy of the middle 80% of its filled states, over all its element's atoms, and its marks are the means around their 10% and 90% points. Its count includes its share of the bonds, so a formally empty shell has one too.", "Energies are from the Fermi level, and states are counted down to −17 eV. A shell may have gaps between its marks, so its centre is a mean and needn't be a level. Weight in a distant band can pull a mark far out, and the centre too.", "Densities of states are of both spins, and are converged to about 5%, except beside narrow peaks and in dips. Those at the Fermi level are averaged over about 0.1 eV, so beside a steep edge they take in its tail.", "The rest of the states lies in shells that aren't named, such as most elements' outer s, or in no orbital, as between the atoms. Most metals' empty p shells aren't projected on, so their neighbours' counts and shares take in part of that weight.", "These states are calculated without spin–orbit coupling, which would split Sb 5p."], "values": {"filled_shells": {"Nb 4d": {"electrons_per_atom": 4.1, "centre_eV": -3.75, "lower_mark_eV": -8.9, "upper_mark_eV": -0.7}, "C 2p": {"electrons_per_atom": 3.2, "centre_eV": -4.78, "lower_mark_eV": -6.2, "upper_mark_eV": -3.3}, "Sb 5s": {"electrons_per_atom": 1.5, "centre_eV": -10.25, "lower_mark_eV": -12.1, "upper_mark_eV": -5.9}, "Sb 5p": {"electrons_per_atom": 3.4, "centre_eV": -3.9, "lower_mark_eV": -7.1, "upper_mark_eV": -1.0}, "S 3p": {"electrons_per_atom": 4.5, "centre_eV": -5.83, "lower_mark_eV": -7.5, "upper_mark_eV": -3.5}}, "states_at_the_fermi_level_per_eV_per_atom": 0.45, "mean_states_per_eV_per_atom_in_ranges_from_the_fermi_level": {"−1.5 to 0 eV": 0.39, "−0.3 to 0 eV": 0.49, "0 to 0.3 eV": 0.41, "0 to 1.5 eV": 0.65}, "shares_at_the_fermi_level_percent": {"Nb 4d": 80, "Sb 5p": 9, "C 2p": 4, "S 3p": 3, "Sb 5s": 1, "the rest": 4}, "states_at_the_fermi_level_per_eV_per_atom_of_its_element": {"Nb 4d": 0.72, "C 2p": 0.072, "Sb 5s": 0.022, "Sb 5p": 0.31, "S 3p": 0.097}}, "structure": {"cell": {"a": 3.343, "c": 12.269}, "sites": [["Nb", "2g", 0, 0, 0.357], ["Nb", "2h", "1/3", "2/3", 0.1788], ["C", "2i", "2/3", "1/3", 0.2652], ["Sb", "1a", 0, 0, 0], ["S", "1d", "1/3", "2/3", 0.5]], "relaxed_in": "r²SCAN", "starting_structure": "a calculated one from the Open Quantum Materials Database"}, "ground_state": {"method": "r²SCAN", "program": "our DFT code", "energy_above_hull_meV_per_atom": 39, "magnetic_order": "none"}, "notes_on_the_results": {"notes": ["Within 1.5 eV of the Fermi level the density of states, per eV and atom and averaged over about 0.1 eV, is highest (0.90) at the upper end of that range. Within 1.5 eV of the Fermi level it is lowest (0.26) at −0.45 eV."]}, "run_times": {"this_property": ["Our DFT code, r²SCAN single point with density of states (8 atoms, 432 k-points, 3,174-point k-mesh for the density of states): 55 s on 4 vCPUs (AMD EPYC)."]}}